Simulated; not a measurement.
{"formula": "Sr2FeUO6", "space_group": "P2_1/c", "property": "surface energy and band edges", "of": {"face": "(1 0 -1)", "termination": "O, with O at 0.49 Å beneath it as cut"}, "method": {"name": "r²SCAN+U (U = 2.5 eV on Fe and 1 eV on uranium) on a slab, with HSE06 for the band edges that are marked so", "program": "dft", "known_error": "Magnets with a gap are untested, and on ten faces of other crystals ionisation energies were on average 0.8 eV too low in r²SCAN and 0.4 eV off in HSE06, and up to 1.7 and 1.1 too low. No slab in those tests had a U."}, "notes": ["The slab was started in the crystal's magnetic order, and no other was tried at the face.", "The moments are sizes, for each element's outermost atoms, however deep those lie. Each is within a sphere whose radius is about 0.4 of its atom's shortest bond, so a change in that bond at the face changes the value by that alone.", "The cut isn't flat, but goes round some atoms.", "The cut breaks 16.6 Sr–O (2.53 to 2.85 Å) and 8.3 Fe–O (2.20 to 2.21 Å) bonds per nm², for the two new faces together.", "In the slab's middle, the orbitals that have a U started from the crystal's own filling. Near its faces they went on from a thinner slab's, which had started from that too. The free atoms were slightly shaken. The outer ions' other fillings weren't searched, and one may lie lower.", "The slab is bare and stoichiometric. A learned potential (PET-OMat) chose its cut and starting positions, from which r²SCAN+U relaxed it, with its middle held. A reconstruction may have been missed.", "The remaining notes are on the crystal's structure and ground state.", "In our tests on oxides, the gap in r²SCAN with a U missed measured ones by 0.5 eV on average, and was about as often too wide as too narrow.", "r²SCAN+U can choose the wrong magnetic order, or give one to a crystal that really has none."], "caution": "Some of these results are doubtful; see the notes after them.", "structure": {"cell": {"a": 5.847, "b": 5.932, "c": 9.982, "beta": 125.72}, "sites": [["Sr", "4e", 0.2418, 0.0419, 0.7491], ["Fe", "2a", 0, 0, 0], ["U", "2d", 0.5, 0, 0.5], ["O", "4e", 0.1754, 0.2, 0.4591], ["O", "4e", 0.2581, 0.7171, 0.4576], ["O", "4e", 0.3261, 0.0224, 0.2457]], "relaxed_in": "r²SCAN+U (U = 2.5 eV on Fe and 1 eV on uranium)", "starting_structure": "a calculated one from the Materials Project", "slab": {"atoms": 60, "thickness_A": 17.5, "surface_cell": {"a": 5.93, "b": 8.1, "gamma": 90.0}}}, "values": {"surface_energy_J_per_m2": 0.93, "ionisation_energy_eV": 4.53, "electron_affinity_eV": 3.64, "ionisation_energy_hse06_eV": 4.7, "electron_affinity_hse06_eV": 3.05, "tensile_surface_stress_averaged_over_directions_N_per_m": 0.2, "outer_atoms_move_out_from_slab_middle_A": {"O": -0.32}, "moment_within_spheres_of_topmost_atoms_μB": {"Fe": 3.2}, "their_moment_within_spheres_in_the_crystal_μB": {"Fe": 3.42}}, "ground_state": {"method": "r²SCAN+U", "program": "dft", "energy_above_hull_meV_per_atom": 45, "magnetic_order": "antiferromagnetic"}, "notes_on_the_results": {"notes": ["The band edges in HSE06 rest on its gap for the crystal, of 1.65 eV. Spin–orbit coupling, which is left out, may narrow this gap, as it does those of UO₃'s forms by 0.4 to 1.0 eV (Wei et al., 2025). Without it, HSE06's gaps for four of those are 0.3 to 1.3 eV wider than the measured ones.", "In HSE06 the crystal and the slab may have their open shells in different states, so its band edges are less sure.", "The surface stress isn't converged with thickness: a thinner slab gives -0.1 N/m.", "The values leave out spin–orbit coupling, which takes the crystal's gap from 0.89 to 0.80 eV, and can move both band edges.", "The remaining notes are on the crystal's structure and ground state.", "The crystal lies 45 meV per atom above another structure of this formula, one from the Materials Project in space group P2_1/c too, with much the same sites but 2% smaller in volume.", "The lowest calculated mixture of competing phases rests on the fitted energy of Fe, with which that metal's compounds are usually off by 0.1 eV for each of its atoms, and seldom by over 0.3. Alloys and other metal-rich compounds of Fe are left out in r²SCAN+U, and one of them might lower the mixture."]}, "run_times": {"this_property": ["The learned potential PET-OMat, first guess at the structure, which DFT may not use (20 atoms): 8 s on 4 vCPUs (Intel Xeon).", "The learned potential PET-OMat, screening and relaxations of candidate slabs, 4 runs (at most 96 atoms): from 90 s (1 face) to 8.7 min (14 faces) on 16 vCPUs, summing to 14 min.", "r²SCAN+U relaxation in a fixed cell, 8 runs (spin-polarised): from 13 min (20 atoms, 5×5×5 k-mesh, 6 steps) to 1.7 h (60 atoms, 16 k-points, cell with vacuum, 7 steps) on 16 vCPUs, summing to 5.7 h.", "r²SCAN+U relaxation in a fixed cell (40 atoms, 16 k-points, spin-polarised, cell with vacuum, 7 steps): 41 min on 32 vCPUs (Intel Xeon).", "r²SCAN+U single point, 11 runs (spin-polarised): from 59 s (20 atoms, 120 k-points) to 18 min (60 atoms, 20 k-points, cell with vacuum) on 16 vCPUs, summing to 65 min.", "r²SCAN+U single point (60 atoms, 25 k-points, spin-polarised, cell with vacuum): 14 min on 32 vCPUs (AMD EPYC).", "r²SCAN+U single point with band energies, 3 runs (spin-polarised): from 15 s (20 atoms, 30 k-points, bands at 1 k-point) to 35 min (60 atoms, 20 k-points, bands at 29 k-points, cell with vacuum) on 16 vCPUs, summing to 36 min.", "r²SCAN+U single point with band energies, 2 runs (60 atoms, spin-polarised, cell with vacuum): 15 min (20 k-points, bands at 29 k-points) and 36 min (25 k-points, bands at 38 k-points) on 32 vCPUs (Intel Xeon).", "HSE06 single point with band energies (20 atoms, 30 k-points, bands at 2 k-points, spin-polarised): 8.0 min on 16 vCPUs (Intel Xeon).", "HSE06 single point, 3 runs (40 atoms, spin-polarised, cell with vacuum): from 81 min to 86 min (both of those: 6 k-points) on 16 vCPUs (Intel Xeon), summing to 4.2 h.", "r²SCAN+U single point, with its SCF unconverged (60 atoms, 25 k-points, spin-polarised, cell with vacuum): 67 min on 16 vCPUs (Intel Xeon).", "r²SCAN+U single point, unfinished (60 atoms, 25 k-points, spin-polarised, cell with vacuum): 5.0 h on 32 vCPUs (Intel Xeon).", "r²SCAN+U relaxation in a fixed cell, with its SCF unconverged (40 atoms, 16 k-points, spin-polarised, cell with vacuum): 14 min on 16 vCPUs (Intel Xeon).", "HSE06 single point, with its SCF unconverged (40 atoms, 9 k-points, spin-polarised, cell with vacuum): 6.3 min on 16 vCPUs (Intel Xeon).", "Together these used 430 vCPU-hours.", "These runs were for 4 cuts of its faces together."]}}